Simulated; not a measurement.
{"formula": "IrInH6", "space_group": "C2", "property": "band gap under pressure", "method": {"name": "r²SCAN+rVV10, from cells of slightly less and more volume with the shape and atoms relaxed, at 0 K", "program": "dft", "known_error": "In our tests of r²SCAN on nine mostly stiff crystals without moments, the gap's dE/d ln V was on average 1.0 eV from the measured one and its dE/dP 7 meV per GPa, though a soft crystal's error per GPa can be many times that."}, "notes": ["Its molecules, chains or layers are only weakly bound to one another, so the modulus, and any slope per GPa, is rough.", "The slopes leave out spin–orbit coupling, which can change them.", "The remaining notes are on the crystal's structure and ground state.", "The gap in r²SCAN+rVV10 is typically 20 to 30% too narrow, by our tests.", "With spin–orbit coupling a gap in r²SCAN+rVV10 is usually too narrow, so it needn't be nearer the real one than the gap without."], "caution": "Some of these results are doubtful; see the notes after them.", "structure": {"cell": {"a": 4.713, "b": 7.943, "c": 4.848, "beta": 115.84}, "sites": [["Ir", "2a", 0, 0, 0], ["In", "2a", 0, 0.663, 0], ["H", "4c", 0.1627, 0.9666, 0.7652], ["H", "4c", 0.1882, 0.1492, 0.2504], ["H", "4c", 0.2775, 0.884, 0.2628]], "relaxed_in": "r²SCAN+rVV10", "starting_structure": "a guess, made by putting other elements into another crystal's structure, and relaxing or resizing it with learned potentials"}, "values": {"gap_slope_with_pressure_meV_per_GPa": -89.6, "gap_slope_with_log_volume_eV": 1.82, "least_direct_gap_slope_with_log_volume_eV": null, "hydrostatic_bulk_modulus_GPa": 20.3}, "ground_state": {"method": "r²SCAN+rVV10", "program": "dft", "energy_above_hull_meV_per_atom": 0, "band_gap_eV": 2.85, "band_gap_with_spin_orbit_eV": 2.73, "magnetic_order": "none"}, "notes_on_the_results": {"notes": ["With 2% less and more volume (steps of 0.02 in ln V), and the shape and atoms relaxed, the pressure changes by +0.44 and −0.37 GPa, which is a bulk modulus of 20.3 GPa. Each 1% of volume changes a by −0.03%, b by 0.16% and c by 0.74%, and the angles too.", "The r²SCAN+rVV10 gap changes by −36 meV when squeezed and by +37 meV when stretched, so dE/d ln V is 1.82 eV and dE/dP is −89.6 meV per GPa.", "The least direct gap changes by −17 meV when squeezed and by −18 meV when stretched. Those make no single slope. The squeezed side alone gives a dE/d ln V of 0.86 eV and the stretched side −0.89, and neither counts as a result.", "In this method a strain lowers the structure's energy, so it is mechanically unstable, and these results are for it with its symmetry kept."]}, "run_times": {"this_property": ["r²SCAN+rVV10 relaxation in a fixed cell, 7 runs (8 atoms, 8×8×8 k-mesh): from 7 s (1 step) to 17 s (5 steps) on 16 vCPUs (Intel Xeon), summing to 84 s.", "r²SCAN+rVV10 single point with band energies, 3 runs (8 atoms, 5×5×5 k-mesh, bands at 91 k-points): 8 to 9 s each on 4 vCPUs (Intel Xeon), summing to 25 s.", "Together these used 24 vCPU-minutes."]}}